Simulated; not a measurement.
{"formula": "Co2SiO4", "space_group": "Pnma", "property": "surface energy and band edges", "of": {"face": "(1 0 0)", "termination": "Co, with 2 O at 0.57 Å beneath it as cut"}, "method": {"name": "r²SCAN+U (U = 2.3 eV on Co) on a slab, with HSE06 for the band edges that are marked so", "program": "dft", "known_error": "Magnets with a gap are untested, and on ten faces of other crystals ionisation energies were on average 0.8 eV too low in r²SCAN and 0.4 eV off in HSE06, and up to 1.7 and 1.1 too low. No slab in those tests had a U."}, "notes": ["The slab was started in the crystal's magnetic order, and no other was tried at the face.", "The band edges are the crystal's own, and leave out the face's states in the gap.", "The moments are sizes, for each element's outermost atoms, however deep those lie. Each is within a sphere whose radius is about 0.4 of its atom's shortest bond, so a change in that bond at the face changes the value by that alone.", "The cut breaks 20.7 Co–O (2.20 to 2.24 Å) bonds per nm², for the two new faces together.", "The slab is bare and stoichiometric. A learned potential (PET-OMat) chose its cut and starting positions, from which r²SCAN+U relaxed it, with its middle held. A reconstruction may have been missed.", "The remaining notes are on the crystal's structure and ground state.", "In our tests on oxides, the gap in r²SCAN with a U missed measured ones by 0.5 eV on average, and was about as often too wide as too narrow.", "r²SCAN+U can choose the wrong magnetic order, or give one to a crystal that really has none."], "caution": "Some of these results are doubtful; see the notes after them.", "structure": {"cell": {"a": 10.265, "b": 6.027, "c": 4.799}, "sites": [["Co", "4a", 0, 0, 0], ["Co", "4c", 0.2207, 0.25, 0.4899], ["Si", "4c", 0.4039, 0.25, 0.9274], ["O", "4c", 0.0507, 0.25, 0.716], ["O", "4c", 0.408, 0.25, 0.2652], ["O", "8d", 0.165, 0.5343, 0.2806]], "relaxed_in": "r²SCAN+U (U = 2.3 eV on Co)", "starting_structure": "a measured one from the Crystallography Open Database", "slab": {"atoms": 56, "thickness_A": 20.5, "surface_cell": {"a": 4.8, "b": 6.03, "gamma": 90.0}}}, "values": {"surface_energy_J_per_m2": 0.93, "ionisation_energy_eV": 5.47, "electron_affinity_eV": 2.48, "ionisation_energy_hse06_eV": 5.95, "electron_affinity_hse06_eV": 1.94, "gap_at_face_eV": 2.38, "filled_surface_states_above_valence_top_eV": 0.19, "empty_surface_states_below_conduction_bottom_eV": 0.42, "tensile_surface_stress_averaged_over_directions_N_per_m": -1.8, "outer_atoms_move_out_from_slab_middle_A": {"Co": -0.41}, "moment_within_spheres_of_topmost_atoms_μB": {"Co": 2.4}, "their_moment_within_spheres_in_the_crystal_μB": {"Co": 2.61}}, "ground_state": {"method": "r²SCAN+U", "program": "dft", "energy_above_hull_meV_per_atom": 0, "magnetic_order": "antiferromagnetic"}, "notes_on_the_results": {"notes": ["In HSE06 the crystal and the slab may have their open shells in different states, so its band edges are less sure.", "In the slab's middle, the orbitals that have a U started from the crystal's own filling. Near its faces they went on from a thinner slab's, which had started from that too. The free atoms were slightly shaken. Some or all of the outer Co ions ended in another filling than the crystal's. The outer ions' other fillings weren't searched, and one may lie lower."]}, "run_times": {"this_property": ["The learned potential PET-OMat, first guess at the structure, which DFT may not use (28 atoms): 9 s on 4 vCPUs (AMD EPYC).", "The learned potential PET-OMat, screening and relaxations of candidate slabs, 4 runs: from 2.1 min (at most 96 atoms, 1 face) to 9.1 min (at most 200 atoms, 4 faces) on 16 vCPUs (AMD EPYC), summing to 20 min.", "r²SCAN+U relaxation in a fixed cell, 7 runs (spin-polarised): from 49 s (28 atoms, 40 k-points, 5 steps) to 4.5 min (56 atoms, 8 k-points, cell with vacuum, 7 steps) on 16 vCPUs (AMD EPYC), summing to 17 min.", "r²SCAN+U single point, 7 runs (spin-polarised): from 12 s (28 atoms, 40 k-points) to 2.4 min (56 atoms, 10 k-points, cell with vacuum) on 16 vCPUs, summing to 5.8 min.", "r²SCAN+U single point (28 atoms, 6 k-points, spin-polarised, cell with vacuum): 61 s on 4 vCPUs (AMD EPYC).", "r²SCAN+U single point with band energies, 2 runs (spin-polarised): 11 s (28 atoms, 30 k-points, bands at 1 k-point) and 2.3 min (56 atoms, 20 k-points, bands at 29 k-points, cell with vacuum) on 16 vCPUs (AMD EPYC).", "HSE06 single point with band energies (28 atoms, 30 k-points, bands at 2 k-points, spin-polarised): 1.9 min on 16 vCPUs (AMD EPYC).", "HSE06 single point (28 atoms, 6 k-points, spin-polarised, cell with vacuum): 18 min on 16 vCPUs (AMD EPYC).", "Together these used 18 vCPU-hours.", "These runs were for 3 cuts of its faces together."]}}